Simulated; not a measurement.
{"formula": "AuCr2HS4", "space_group": "P-6m2", "property": "Bader charges", "method": {"name": "r²SCAN, with Bader's analysis of the density", "program": "our DFT code", "known_error": "In our tests on over 100 crystals, our DFT code's and VASP's mean charges of an element differed by 0.01 e in the median, and by about 0.3 e at most, in perchlorates, where our DFT code's match a calculation with all the electrons."}, "notes": ["A Bader charge is not an oxidation state: in a salt it's usually smaller, and in an alloy it also counts how the atoms share the space.", "Our own script averages the atoms' charges, and gives any maximum of the density on a bond between two like atoms of a non-metal or metalloid to those atoms.", "The values leave out spin–orbit coupling.", "The remaining notes are on the crystal's structure and ground state.", "With spin–orbit coupling a gap in r²SCAN is usually too narrow, so it needn't be nearer the real one than the gap without.", "r²SCAN can choose the wrong magnetic order, or give one to a crystal that really has none."], "caution": "The crystal's structure or ground state is in some doubt; see the notes after the results.", "values": {"mean_charges_e": {"Au": 0.18, "Cr": 1.42, "H": 0.25, "S": -0.82}, "mean_basin_volumes_Å3": {"Au": 25.8, "Cr": 9.6, "H": 4.1, "S": 22.9}}, "structure": {"cell": {"a": 3.551, "c": 12.873}, "sites": [["Au", "1a", 0, 0, 0], ["Cr", "2h", "1/3", "2/3", 0.2759], ["H", "1f", "2/3", "1/3", 0.5], ["S", "2g", 0, 0, 0.1785], ["S", "2i", "2/3", "1/3", 0.3735]], "relaxed_in": "r²SCAN", "starting_structure": "a calculated one from the Open Quantum Materials Database"}, "ground_state": {"method": "r²SCAN", "program": "our DFT code", "energy_above_hull_meV_per_atom": 26, "magnetic_order": "antiferromagnetic"}, "notes_on_the_results": {"notes": ["The remaining notes are on the crystal's structure and ground state.", "Without a U, the gap in r²SCAN of a compound with moments on an open d shell can be several times too narrow."]}, "run_times": {"this_property": ["Our DFT code, r²SCAN single point with Bader charges (8 atoms, 363 k-points, spin-polarised): 22 s on 4 vCPUs (AMD EPYC)."]}}